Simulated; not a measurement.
{"formula": "Mg2Pd8Bi", "space_group": "C2/m", "property": "electric field gradients and quadrupole couplings", "method": {"name": "r²SCAN", "program": "our DFT code", "known_error": "In our tests on 74 crystals, 83 quadrupole couplings of various elements lay typically 10% from the measured ones, and within 25% four times in five, though small ones can be far off."}, "notes": ["The gradients are for atoms at rest. Vzz is the tensor's principal value of largest size. A coupling is the size of eQVzz/h, for the isotope's tabulated quadrupole moment Q (Stone, IAEA, INDC(NDS)-0833, 2021, and for Bi arXiv:2503.19488). A site's number counts its element's sites in the structure's order. The gradients are calculated with harder PAW data than usual, which can change the gradients at elements other than Bi by about a tenth.", "Spin–orbit coupling is left out, which can move the gradients at and beside Bi. In our tests it moved some heavy elements' by next to nothing, and Bi's in Bi₂Se₃ by over half."], "caution": "Some of these results are doubtful; see the notes after them.", "values": {"sites": {"Mg": {"Vzz_1e21_V_per_m2": -0.41, "asymmetry": 0.46, "isotope": "25Mg", "quadrupole_coupling_size_MHz": 1.95, "highest_NQR_line_MHz": 0.563}, "Pd1": {"Vzz_1e21_V_per_m2": 3.25, "asymmetry": 0.65, "isotope": "105Pd", "quadrupole_coupling_size_MHz": 51.8, "highest_NQR_line_MHz": 14.5}, "Pd2": {"Vzz_1e21_V_per_m2": 3.41, "asymmetry": 0.48, "isotope": "105Pd", "quadrupole_coupling_size_MHz": 54.4, "highest_NQR_line_MHz": 15.7}, "Pd3": {"Vzz_1e21_V_per_m2": -6.01, "asymmetry": 0.71, "isotope": "105Pd", "quadrupole_coupling_size_MHz": 95.9, "highest_NQR_line_MHz": 26.6}, "Pd4": {"Vzz_1e21_V_per_m2": -4.19, "asymmetry": 0.86, "isotope": "105Pd", "quadrupole_coupling_size_MHz": 66.8, "highest_NQR_line_MHz": 18.1}, "Bi": {"Vzz_1e21_V_per_m2": -21.1, "asymmetry": 0.12, "Vzz_axis": "at 28° to its shortest bond (to Pd)", "isotope": "209Bi", "quadrupole_coupling_size_MHz": 215, "highest_NQR_line_MHz": 35.8}}}, "structure": {"cell": {"a": 14.257, "b": 4.103, "c": 6.229, "beta": 104.86}, "sites": [["Mg", "4i", 0.279, 0, 0.3466], ["Pd", "4i", 0.0961, 0, 0.4636], ["Pd", "4i", 0.1805, 0, 0.916], ["Pd", "4i", 0.3503, 0, 0.7937], ["Pd", "4i", 0.4576, 0, 0.2754], ["Bi", "2a", 0, 0, 0]], "relaxed_in": "r²SCAN", "starting_structure": "a calculated one from the Alexandria database"}, "ground_state": {"method": "r²SCAN", "program": "our DFT code", "energy_above_hull_meV_per_atom": 26, "magnetic_order": "none"}, "notes_on_the_results": {"notes": ["By Löwdin's projections, Bi's p orbital along the axis of Vzz holds 1.08 electrons, and the two across it 1.03 each on average. These counts move charge from anions to cations, so they compare only between sites with like neighbours, and to about 0.03 electron. In our tests an imbalance of under 0.2 electron followed the gradient poorly.", "The gradient at Pd1, Pd2, Pd3 and Pd4 is what is left of large parts that cancel. In our repeats of gradients over 0.3 × 10²¹ V/m² that passed our other checks, our DFT code's and VASP's sizes differed by over a quarter at 3 of 36 sites of Pd and 12 of 55 of Pt.", "At Mg, Pd1, Pd2, Pd3 and Pd4, a coarser mesh of k-points may change the gradient by up to a quarter, or by 0.04 × 10²¹ V/m² where it is small.", "Where the asymmetry is near 1, Vzz's sign and axis say little."]}, "run_times": {"this_property": ["Our DFT code, r²SCAN single point with electric field gradients, 2 runs (11 atoms, 800 eV cutoff): 33 s (540 k-points) and 64 s (1,250 k-points) on 16 vCPUs (AMD EPYC).", "Our DFT code, r²SCAN single point (11 atoms, 540 k-points): 23 s on 16 vCPUs (AMD EPYC).", "Together these used 32 vCPU-minutes."]}}